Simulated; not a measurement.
{"formula": "U3TiGe5", "space_group": "P6_3/mcm", "property": "relaxed structure and formation energy", "method": {"name": "r²SCAN", "program": "dft", "known_error": "On compounds of Pa to Cm in our tests, with or without rVV10, it missed over 50 measured formation enthalpies by 0.07 to 0.08 eV per atom and 147 volumes by 2.2% on average. Its competing phases and elements may have used any of our builds. Put on one zero, their energies agreed within 0.13 meV per atom in nine of ten, but about one magnetic run in fifty ended in another state."}, "notes": ["A learned potential took the relaxation's first steps, and DFT finished it. No distortion of lower symmetry was looked for, except any that an order of spins or orbitals brings, so the crystal may be unstable against one.", "The values with spin–orbit coupling rest on a further run, with no atom moved and the spins started along c. All the others leave it out. With Pa to Cm we haven't tested the coupling's effect on the formation energy against measurement, and it can differ much between functionals and between programs.", "The hull is built from a list of measured and predicted phases of these elements, in the same method. Most of those were relaxed by a learned potential and then loosely by DFT, which in a few left the potential's cell as it was.", "In our tests the cohesive energies of 22 transition metals missed by 0.4 eV per atom on average, and a compound carries its elements' errors in proportion.", "In our tests the cohesive energies of Th to Cm missed by up to 1 eV per atom.", "The states at the Fermi level are averaged over about 0.1 eV.", "A label such as Ge1 counts that element's sites, in the structure's order.", "Our list of phases has no other structure of this formula, so none was compared.", "A partly filled 5f shell has several states in r²SCAN, and a calculation can end in one that is up to 0.1 eV per atom above the lowest, with another gap and another ranking of the magnetic orders. In our tests, r²SCAN's volumes for metals with moments on uranium ran from 4% too small to 7% too large.", "The moments on uranium are the spins alone, without the orbital moment, which opposes the spin and is usually as large or larger. The real moments on uranium, and their order, may be quite different, and in many such metals they vanish.", "Uranium has no stable isotope, so this crystal is radioactive.", "DFT can miss strong correlation in the 5f bands of uranium, so the real states at the Fermi level may be quite different.", "r²SCAN can give a metal moments that are too large, or that the real one lacks, and can choose the wrong order."], "caution": "Some of these results are doubtful; see the notes after them.", "values": {"formation_energy_eV_per_atom": -0.544, "energy_above_hull_meV_per_atom": 0, "cohesive_energy_eV_per_atom": 5.04, "band_gap_eV": 0.0, "states_at_fermi_level_per_eV_per_atom": 0.88, "unenhanced_sommerfeld_coefficient_mJ_per_K2_per_mol_of_atoms": 2.07, "density_g_per_cm3": 10.23, "volume_Å3_per_atom": 20.3, "magnetic_order": "ferrimagnetic", "kind_of_order_is_decided_in_this_method": true, "net_moment_μB_per_formula_unit": 2.14, "formation_energy_with_spin_orbit_eV_per_atom": -0.561, "band_gap_with_spin_orbit_eV": 0.0, "states_at_fermi_level_with_spin_orbit_per_eV_per_atom": 1.03, "dimensions_of_bonding": 3, "is_polar": false, "nearest_neighbours_Å": {"Ti–Ge": 2.65, "Ge–Ge": 2.87, "U–Ge": 2.93}, "neighbours": {"U": "9 Ge at 2.93 to 3.07 Å, 2 U at 3.46 Å and 2 Ti at 3.61 Å", "Ti": "6 Ge at 2.65 Å, 2 Ti at 2.87 Å and 6 U at 3.61 Å", "Ge1": "2 Ge at 2.87 Å and 6 U at 3.02 Å", "Ge2": "2 Ti at 2.65 Å (66° apart) and 5 U (2 at 2.93, 1 at 3.03 and 2 at 3.07 Å)"}, "lowest_mixture_of_other_formulas": [{"formula": "UGe2", "space_group": "Cmmm", "share_of_atoms": 0.5, "formation_energy_eV_per_atom": -0.398, "structure_is_from": "the Materials Project"}, {"formula": "U2Ti3Ge4", "space_group": "P2_1/c", "share_of_atoms": 0.333, "formation_energy_eV_per_atom": -0.64, "structure_is_from": "the Materials Project"}, {"formula": "U5Ge4", "space_group": "P6_3/mcm", "share_of_atoms": 0.167, "formation_energy_eV_per_atom": -0.385, "structure_is_from": "the Materials Project"}], "energy_above_that_mixture_meV_per_atom": -68}, "structure": {"cell": {"a": 8.569, "c": 5.746}, "sites": [["U", "6g", 0.3871, 0, 0.25], ["Ti", "2b", 0, 0, 0], ["Ge", "4d", "1/3", "2/3", 0], ["Ge", "6g", 0.7406, 0, 0.25]], "relaxed_in": "r²SCAN", "before_relaxation": {"source": "a calculated one from the Materials Project", "space_group": "P6_3/mcm", "cell": {"a": 8.571, "c": 5.728}, "sites": [["U", "6g", 0.3859, 0, 0.25], ["Ti", "2b", 0, 0, 0], ["Ge", "4d", "1/3", "2/3", 0], ["Ge", "6g", 0.7391, 0, 0.25]]}}, "notes_on_the_results": {"notes": ["The formation energy is relative to α-U, ω-Ti (lower in r²SCAN than its usual form) and diamond Ge.", "The relaxed crystal is itself among the listed phases, one from the Materials Project, and the Materials Project or the COD lists a sample in its space group.", "In its magnetic order, a distortion strains the crystal by up to 0.3% and shifts atoms by up to 0.02 Å, which is averaged out in the structure that is given.", "Spin–orbit coupling's change in the states at the Fermi level is so large that it may come from a sharp peak in the density of states, and is then unreliable."]}, "run_times": {"relaxation_and_ground_state": ["r²SCAN single point, 2 runs (18 atoms): 17 s (175 k-points, light settings) and 33 s (36 k-points, spin-polarised) on 4 vCPUs (AMD EPYC).", "r²SCAN single point, 19 runs (spin-polarised): from 14 s (18 atoms, 175 k-points, light settings) to 4.5 min (36 atoms, 162 k-points) on 16 vCPUs (AMD EPYC), summing to 20 min.", "r²SCAN relaxation, 3 runs (spin-polarised): from 3.1 min (18 atoms, 175 k-points, 6 steps) to 19 min (36 atoms, 60 k-points, 5 steps) on 16 vCPUs (AMD EPYC), summing to 27 min.", "r²SCAN single point (18 atoms, 175 k-points, spin-polarised, light settings): 43 s on 16 vCPUs (AMD EPYC).", "r²SCAN single point with band energies (18 atoms, 324 k-points, bands at 118 k-points, spin-polarised): 75 s on 16 vCPUs (AMD EPYC).", "r²SCAN single point with density of states (18 atoms, 48 k-points, 384-point k-mesh for the density of states, spin-polarised): 32 s on 16 vCPUs (AMD EPYC).", "r²SCAN+SOC single point with density of states (18 atoms, 48 k-points, 384-point k-mesh for the density of states): 1.9 min on 16 vCPUs (AMD EPYC).", "Together these used 14 vCPU-hours."]}}